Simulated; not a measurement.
{"formula": "Hf4ZrMo", "space_group": "C2/m", "property": "plasma frequency and Fermi velocity", "method": {"name": "r²SCAN", "program": "The DFT code and BoltzTraP2 26.3.1", "known_error": "In our tests on 28 metals, its plasma frequencies missed the measured ones by 13% in the median and were mostly too high, most of all in the magnets Fe and FeSn, at 1.7 and 2.6 times the measured."}, "notes": ["BoltzTraP2 interpolated the bands from 3245 irreducible k-points. The sums over the Fermi surface are at 300 K, without spin–orbit coupling. The plasma frequency is Drude's, unscreened. All electrons are taken to have one mean free path λ, which isn't calculated. Correlations that make electrons heavier are left out."], "structure": {"cell": {"a": 10.956, "b": 3.388, "c": 7.371, "beta": 110.93}, "sites": [["Hf", "4i", 0.3332, 0, 0.1943], ["Hf", "4i", 0.3557, 0, 0.6399], ["Zr", "2a", 0, 0, 0], ["Mo", "2c", 0, 0, 0.5]], "relaxed_in": "r²SCAN", "starting_structure": "a calculated one from the Alexandria database"}, "values": {"plasma_frequency_eV": 3.61, "rms_fermi_velocity_1e5_m_per_s": 3.11, "resistivity_times_mean_free_path_1e-16_ohm_m2": 12.8, "lowest_plasma_frequency_eV": 2.96, "highest_plasma_frequency_eV": 4.44, "resistivity_times_mean_free_path_along_best_axis_1e-16_ohm_m2": 8.74, "resistivity_times_mean_free_path_along_worst_axis_1e-16_ohm_m2": 18.2}, "ground_state": {"method": "r²SCAN", "program": "dft", "energy_above_hull_meV_per_atom": 66, "magnetic_order": "none"}, "notes_on_the_results": {"notes": ["The plasma frequency is 4.44 eV along b, 3.25 at 4° from [101] and 2.96 at 20° from [10−1], with a root mean square of 3.61. On their own k-mesh, these sums have 1.09 states per eV and atom at the Fermi level.", "The resistivity times λ is 8.74 × 10⁻¹⁶ Ω m² along b, 15.2 at 20° from the normal to the bc plane and 18.2 at 20° from c, with a harmonic mean of 12.8."]}, "run_times": {"this_property": ["r²SCAN single point with band energies, 8 runs (6 atoms, 392 k-points): from 12 s (bands at 168 k-points) to 35 s (bands at 1,622 k-points) on 16 vCPUs (AMD EPYC), summing to 2.7 min.", "BoltzTraP2, band interpolation and Boltzmann transport, 3 runs (6 atoms, 8 bands): from 4 s (168 irreducible k-points) to 10 s (1,171 irreducible k-points) on 4 vCPUs (AMD EPYC), summing to 19 s.", "BoltzTraP2, band interpolation and Boltzmann transport (6 atoms, 8 bands, 3,245 irreducible k-points): 42 s on 32 vCPUs (AMD EPYC).", "Together these used 67 vCPU-minutes."]}}